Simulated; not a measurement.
{"formula": "Tl3PbBr5", "space_group": "P2_12_12_1", "property": "dielectric response", "method": {"name": "r²SCAN perturbation theory for the field, and r²SCAN+rVV10 finite displacements for the vibrations, at 0 K", "program": "dft", "known_error": "In our tests of r²SCAN on salts of Pb or Bi, without spin–orbit coupling, the static permittivity was typically 17% from the measured one and up to 68% (12 crystals), and no electronic permittivity under 10 was compared with a measurement."}, "notes": ["The indices and the reflectance, at normal incidence, hold well below the gap and above the vibrations, and the polarisability is by Clausius and Mossotti's relation. A single permittivity is a mean over directions, and the single index and the reflectance follow from the mean electronic permittivity. The principal indices are listed lowest first, and the birefringence is their spread.", "Tensors have x along a and y in the plane of a and b, and a Born tensor is that of the atom at its site's listed position, with a row for each direction of the field. An element's sites are numbered in the structure's order.", "The listed frequencies are harmonic, at Γ and transverse, with each degenerate set given once. Stability away from Γ wasn't calculated.", "The static permittivity is for a cell that keeps its shape, so it leaves out any part from a piezoelectric strain.", "The remaining notes are on the crystal's structure and ground state.", "Without spin–orbit coupling, the gap in r²SCAN+rVV10 of a halide of Tl or Pb is typically about 10% too narrow.", "With spin–orbit coupling a gap in r²SCAN+rVV10 is usually too narrow, so it needn't be nearer the real one than the gap without."], "caution": "Some of these results are doubtful; see the notes after them.", "structure": {"cell": {"a": 8.441, "b": 9.02, "c": 15.251}, "sites": [["Tl", "4a", 0.0618, 0.0926, 0.2878], ["Tl", "4a", 0.0811, 0.1694, 0.9782], ["Tl", "4a", 0.2204, 0.705, 0.054], ["Pb", "4a", 0.0723, 0.5394, 0.7948], ["Br", "4a", 0.0821, 0.9985, 0.521], ["Br", "4a", 0.0816, 0.8518, 0.8665], ["Br", "4a", 0.1031, 0.4445, 0.3897], ["Br", "4a", 0.2287, 0.2107, 0.7756], ["Br", "4a", 0.2381, 0.3416, 0.1505]], "relaxed_in": "r²SCAN+rVV10", "starting_structure": "a measured one from the Crystallography Open Database"}, "values": {"static_permittivity": 23.8, "electronic_permittivity": 5.27, "ionic_permittivity": 18.5, "refractive_index": 2.3, "principal_refractive_indices": [2.282, 2.302, 2.305], "birefringence": 0.023, "reflectance_below_the_gap": 0.155, "electronic_polarisability_Å3_per_formula_unit": 40.7, "static_permittivity_tensor": [[22.3, 0, 0], [0, 25.5, 0], [0, 0, 23.4]], "electronic_permittivity_tensor": [[5.21, 0, 0], [0, 5.3, 0], [0, 0, 5.31]], "born_charges_e": [{"site": "Tl1", "mean": 2.05, "tensor": [[2.31, 0.08, 0.32], [0.1, 2.11, 0.08], [0.32, 0.14, 1.72]]}, {"site": "Tl2", "mean": 2.06, "tensor": [[1.8, -0.12, 0.12], [-0.22, 2.22, 0.06], [0.23, 0.01, 2.15]]}, {"site": "Tl3", "mean": 2.02, "tensor": [[2.1, 0.17, 0.26], [0.16, 1.82, 0.03], [0.22, 0.09, 2.15]]}, {"site": "Pb", "mean": 3.64, "tensor": [[3.4, -0.16, 0], [-0.28, 3.68, 0.43], [0.02, 0.3, 3.85]]}, {"site": "Br1", "mean": -1.97, "tensor": [[-1.91, -0.07, 0.41], [-0.01, -2.03, -0.18], [0.38, -0.12, -1.96]]}, {"site": "Br2", "mean": -2.05, "tensor": [[-1.81, 0.11, -0.04], [0.09, -2.46, -0.01], [-0.04, -0.1, -1.88]]}, {"site": "Br3", "mean": -1.93, "tensor": [[-2.14, 0.17, 0.28], [0.29, -1.48, 0.09], [0.33, 0.14, -2.15]]}, {"site": "Br4", "mean": -1.98, "tensor": [[-2.01, -0.01, 0.04], [0.02, -2.3, 0.03], [0.06, 0.03, -1.63]]}, {"site": "Br5", "mean": -1.85, "tensor": [[-1.74, -0.33, -0.26], [-0.25, -1.57, -0.21], [-0.4, -0.3, -2.25]]}], "infrared_active_frequencies_cm-1": [24, 25, 25, 26, 29, 29, 31, 32, 32, 33, 33, 34, 35, 35, 35, 36, 37, 40, 41, 42, 44, 46, 47, 48, 49, 50, 52, 53, 54, 55, 55, 55, 58, 59, 60, 62, 62, 62, 66, 67, 68, 70, 70, 71, 72, 74, 74, 74, 76, 77, 77, 79, 81, 81, 81, 83, 85, 89, 89, 91, 91, 92, 95, 96, 96, 100, 101, 101, 106, 109, 110, 113, 115, 123, 130, 132, 135, 136], "permittivity_that_each_adds": [0.0, 0.0, 0.0, 0.01, 0.06, 0.04, 0.04, 0.0, 0.13, 0.0, 0.03, 1.02, 0.0, 0.02, 0.03, 0.0, 0.01, 0.07, 0.01, 0.11, 0.4, 0.14, 0.04, 1.67, 0.03, 1.11, 0.77, 3.86, 1.38, 1.09, 0.03, 0.88, 0.0, 0.19, 0.9, 0.05, 0.0, 0.26, 0.01, 0.44, 0.41, 0.1, 0.75, 0.13, 0.0, 0.02, 0.0, 0.03, 0.16, 0.01, 0.15, 0.03, 0.09, 0.5, 0.45, 0.0, 0.12, 0.07, 0.29, 0.01, 0.02, 0.0, 0.01, 0.03, 0.01, 0.0, 0.01, 0.0, 0.0, 0.01, 0.0, 0.01, 0.12, 0.0, 0.0, 0.04, 0.01, 0.04], "other_optical_frequencies_cm-1": [18, 23, 28, 30, 32, 34, 35, 36, 39, 45, 48, 52, 54, 57, 63, 72, 72, 74, 77, 83, 84, 90, 92, 103, 105, 117, 133], "highest_polar_longitudinal_frequency_cm-1": 141}, "ground_state": {"method": "r²SCAN+rVV10", "program": "dft", "energy_above_hull_meV_per_atom": 0, "magnetic_order": "none"}, "notes_on_the_results": {"notes": ["Of the 18.5 that the ions add to the mean permittivity, 3.86 comes from the vibration at 53 cm⁻¹ (kinetic energy 73% Br and 21% Tl) and 1.67 from that at 48 cm⁻¹ (68% Br and 32% Tl). The lowest vibration that adds 0.1 or more is at 32 cm⁻¹ (83% Tl and 14% Br), and adds 0.13. The polar vibrations' mean frequency, weighted by what each adds and taken over inverse squares, is 53 cm⁻¹.", "The lowest optical vibration's kinetic energy is 64% Tl and 27% Br, and the highest one's 78% Br and 20% Pb.", "The lowest frequency is too near zero to tell whether the crystal would distort, since for such a vibration a real one under 20 cm⁻¹ can't be told from an imaginary one.", "The remaining notes are on the crystal's structure and ground state.", "The ground state's band edges weren't searched for again with spin–orbit coupling, so its gap with that may be too wide."]}, "run_times": {"this_property": ["r²SCAN+rVV10 finite-difference Γ-point phonons with their ground state (36 atoms, 8 k-points): 10 min on 16 vCPUs (Intel Xeon).", "r²SCAN DFPT permittivity and Born charges with their ground state (36 atoms, 8 k-points, further k-points of its own for the field's response): 73 s on 16 vCPUs (Intel Xeon).", "Together these used 3.0 vCPU-hours."]}}